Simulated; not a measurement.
{"formula": "NaVSi2O6", "space_group": "C2/c", "property": "the elastic constants, and the bulk, shear and Young's moduli", "method": {"name": "small strains, starting from the crystal as relaxed in r²SCAN+rVV10", "program": "our DFT code", "run_in": "r²SCAN+rVV10", "as_run": ["Our DFT code strained the relaxed crystal, in r²SCAN+rVV10."], "in_general": "The cell is strained slightly along each independent direction, its atoms are relaxed, and the elastic constants are read from the stresses, in the ground state's own method and magnetic order. The moduli are Hill's means for a dense polycrystal at 0 K. They say how a perfect crystal gives at first, and nothing of when it yields or breaks. Our DFT code, VASP or ABINIT gives the forces and stresses, and our own scripts fit the constants to them. Outside our DFT code they also relax the atoms, and they correct VASP's stress for its cutoff."}, "notes": ["Our DFT code strained the relaxed crystal, in r²SCAN+rVV10."], "values": {"bulk_modulus_in_GPa": 127, "shear_modulus_in_GPa": 75, "Young's_modulus_in_GPa": 189}, "structure": {"cell": {"a": 9.623, "b": 8.67, "c": 5.274, "beta": 106.39}, "sites": [["Na", "4e", 0, 0.1973, 0.25], ["V", "4e", 0, 0.5923, 0.25], ["Si", "8f", 0.2078, 0.0918, 0.7589], ["O", "8f", 0.1164, 0.4176, 0.1478], ["O", "8f", 0.1371, 0.2588, 0.6879], ["O", "8f", 0.1466, 0.0123, 0.9884]], "relaxed_in": "r²SCAN+rVV10", "starting_structure": "a measured one from the Crystallography Open Database"}, "notes_on_the_results": {"notes": ["Elastic constants in GPa (atoms relaxed under strains of about 1%, x along a and y in the plane of a and b): C₁₁ = 237, C₁₂ = 94.8, C₁₃ = 57.1, C₂₂ = 210, C₂₃ = 62.6, C₃₃ = 290, C₄₄ = 68.6, C₅₅ = 51.2, C₆₆ = 102, C₁₅ = 13.2, C₂₅ = 17.9, C₃₅ = 19.2, C₄₆ = −4.3.", "A polycrystal, by Hill's mean: bulk modulus 127 GPa, shear modulus 75.4 GPa, Young's modulus 189 GPa, Poisson's ratio 0.25."]}, "run_times": {"this_calculation": ["Our DFT code, r²SCAN+rVV10 relaxation in a fixed cell for the elastic constants, 9 runs (20 atoms, 90 k-points, spin-polarised): from 25 s (2 steps) to 82 s (5 steps) on 16 vCPUs, summing to 8.3 min."]}}